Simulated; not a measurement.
{"film": "amorphous In–Si oxide (In:Si = 14:1)", "defect": "one H in an oxygen vacancy", "series": "Single H atoms in oxygen vacancies in amorphous In–Si oxide (In:Si = 14:1), from site to site", "method": "Plane-wave PAW DFT in our DFT code, at the one k-point (¼, ¼, ¼) and at the film's own fixed lattice. r²SCAN found the structures, with the middle of a smooth cutoff at 330 eV in the searches and then at 540 eV. HSE06, DD-PBE0 and HISS are single points at those structures, at 510 eV. DD-PBE0 has 1/ε∞ = 0.252 of exact exchange, by the film's calculated ε∞, and HISS is a double range-separated hybrid. An even number of electrons was relaxed without spin, and then tested for a lower magnetic state in r²SCAN, but in the hybrids only at saddles with a narrow gap. \"HSE06, relaxed\" is no single point, but has each structure converged again in HSE06. At each charge DFT relaxed starting structures about the site, and for a full shell that stayed there a learned potential proposed more. The lowest form at the site was taken, which needn't be the lowest in the cell. Where hops were searched, it then settled, step by step, into any lower minimum that it reaches with its electrons kept, either over less than 0.2 eV or, if that minimum is no hop away, by a way no higher than its lowest hop. Values are for the settled form unless they say otherwise. Only forms with the H on metal were searched, and a hydroxyl beside trapped electrons may lie lower, as one did by 1.1 eV in r²SCAN in a cell of amorphous SnO₂. Further electrons count as the defect's if a metal within 4.2 Å of the H has a good share of them, so their trap may be a new bond beside it. Some starts at −1 moved metals, an O or the H by 1 to 3 Å to make room for one, and how fast such a form arises is unknown. The learned potential followed up only the first round of those starts, and only where that gave a new or lower form. A formation energy has the Fermi level at the conduction edge, counts O from ½O₂ and H from ½H₂ at rest, and has Kumagai and Oba's correction for a charge's images. A level (q/q′) is the Fermi level at which those charges tie. Levels are counted from the same method's conduction edge in the perfect cell, with its atoms at rest, so a negative one is in the gap and a positive one in the band. That edge is at Γ, from a 2×2×2 mesh. Electrons that spread over more than a quarter of the atoms are the band's, and give no value. Atoms' shares and charges, lengths and harmonic wavenumbers are r²SCAN's. A free energy adds the ideal gas and three modes for each atom that comes or goes, and no other change in the film's vibrations or edges. To see whether the glass itself had relaxed, each full shell's form was undone, with any missing O put back in the best of up to 25 holes. A form one hop away wasn't, and may include such a gain. It's the end of one of the lowest few hops, and others may end lower. A metal counts as bonded to O and to H within 2.65 and 2.45 Å for In and 2.15 and 1.95 Å for Si. A bond to O is broken or made if it passes that by 0.15 Å on both sides. Coordinates are in Å from the O, the vacant site, the H or the middle of two H.", "film's_making": "The film is modelled by 6 cubic and periodic cells of 152 atoms, with no surface and no hydrogen of their own. They're fully oxidised (In at +3, Si at +4), so no cation dopes them, and they have no carriers. A learned potential cooled each from a melt, at 30 K/ps from 1,900 to 700 K, at no pressure. Its cations began mixed at random, and cells so small can't show whether they would separate. 1 more of this film's cells was dropped for beginning to crystallise. r²SCAN relaxed the cells to zero pressure, though a cube keeps a shear stress, mostly of 1 to 2 GPa, and aged them: it put a vacancy (neutral, and +2) or a proton at each O, or a hydride beside each metal atom, relaxed, undid that and relaxed again, and kept forms that were over 0.04 eV lower with no O–O or metal–metal bond. A wider search can still find lower ones. A sputtered or ALD film isn't made so, and its structure may differ.", "known_errors": "A random sample of defects was repeated, across some tens of amorphous oxides of In or Sn with various other cations. At the same structures, 34 r²SCAN levels differed in VASP by 0.03 eV, and 70 formation energies by 0.05 (root mean squares; 2 and 4% of the gap). From each method's conduction edge, 136 levels lay on average 0.53 eV higher in r²SCAN than in the RPA with G₀W₀'s edge, and 0.38 higher in HSE06 (20 and 14% of G₀W₀'s gap). DD-PBE0's and HISS's differed from the RPA's by 2 and 4% of it (root mean squares), though their gaps are 19 and 23% wider. None of those was a one-electron level, or that of a hydroxyl's own search. The following tests are of the same methods in amorphous In–Ga–Zn oxides, and not in this film. At 34 sites r²SCAN's search was repeated with twice the effort and another seed. Of their 60 forms, 49 kept their energy within 0.05 eV. Seven came out lower, by up to 0.4 eV (about 30% of r²SCAN's gap), and four higher, by up to 0.75. Forms in five compositions were relaxed again in cells eight times as large, in r²SCAN at the lower cutoff and with no new search. Some bare vacancies then gave their electrons to the band, and fell by 0.4 to 1.5 eV (30% of r²SCAN's gap or more), so the small cell can hold forms that a film wouldn't. They were all three neutral ones whose filled level lay within 0.3 eV of the conduction edge, three of 13 from there to 0.7, and seven of nine at +1 within 0.6, but none of 13 deeper forms. With electrons kept at the defect, 39 levels moved by 0.05 eV (root mean square; 4% of that gap), and 81 formation energies by 0.06, but 20 others, in which more than five atoms move over 0.5 Å, by 0.18 (15%). Those tests were made before starts that rearrange the film were added at −1. With about twice the starts, that form's energy then stayed within 0.05 eV at 11 of 16 sites, fell at two, by up to 0.7 eV (about half of r²SCAN's gap), and rose at three, by up to 0.5. In cells eight times as large, 20 forms with two electrons trapped beside one H were relaxed again too. Five of the nine whose filled level lay over r²SCAN's conduction edge or within 0.3 eV of it gave them to the band, but none of 11 deeper ones. With their electrons kept, their levels moved by 0.05 eV (root mean square; 3% of r²SCAN's gap).", "lab_check": "Nothing that this method gives for defects in this film has been checked against measurements. Against six measured amorphous oxides with Sn or Mg, HSE06's gaps were on average 31% too narrow, and HISS's and DD-PBE0's 12 and 15% off (root mean squares). What follows is of the same method in oxides of In, Ga and Zn alone. We found no measured thermodynamic level or formation energy of this defect in an amorphous film, so those and their trends with composition are unchecked. In crystalline ZnO, r²SCAN makes H on an O site a shallow donor, as is observed. Five of hydrogen's harmonic wavenumbers in crystalline ZnO and In₂O₃ were 5.3% from measured ones in r²SCAN (root mean square, with the stretches' anharmonicity taken out), which just misses our bar of 5%. This defect's two were 8% low and 5% high. HSE06's gap of amorphous InGaZnO₄ is 21% under measured ones, and DD-PBE0's and HISS's are 8 to 9% over.", "cell": {"atoms": "In56 Si4 O92", "side_Å": 12.58, "film's_density_g/cm³": 6.66}, "site": "cell 6, site 100 (In3), an O that was chosen at random, apart from its cell's others", "that_O_in_the_perfect_film": {"its_metals_(and_how_many_O_each_has)": "In at 2.08 Å (6 O), In at 2.17 Å (5 O), In at 2.27 Å (6 O)", "Bader_charge_e": -1.29, "electron's_potential_energy_over_the_mean_at_O_eV": 0.19, "atoms_within_3.5_Å_xyz": "O 0.00 0.00 0.00; In 1.68 -0.93 0.80; In -1.86 -0.83 -0.76; In 0.64 2.16 0.29; In 1.33 -0.88 -2.41; O 2.38 1.14 1.25; O -0.71 -1.78 -2.25; O -2.97 0.63 0.26; O -0.87 2.63 -1.34; O 2.85 -0.30 -1.15; O 0.60 1.08 -2.88; O -0.58 2.32 2.07; O 1.43 -2.71 -0.97; O -2.09 0.65 -2.36; Si -0.87 1.71 -2.72; O 1.39 -0.59 3.01"}, "cell's_gap_eV": {"r²SCAN": 0.95, "HSE06": 1.94, "DD-PBE0": 2.65, "HISS": 2.92, "HSE06, relaxed": 2.03}, "calculated_static_permittivity_in_the_correction": 15.2, "charges": [{"charge": "+1", "starting_structures": "27", "hydrogen_is": "H on metal", "hydrogen": [{"nearest_O_Å": 2.928, "its_metals": "In at 1.80 Å (5 O)", "Bader_charge_e": -0.43}], "from_the_chosen_site_Å": 0.69, "film's_change": {"furthest_move": "In by 0.44 Å"}, "atoms_within_3.5_Å_xyz": "H 0.00 0.00 0.00; In 1.72 -0.33 0.41; In -2.13 -0.40 -1.31; O -0.69 -1.18 -2.59; O 1.56 -2.08 -1.49; O 1.51 -0.01 2.65; O -2.82 1.14 -0.09; O 2.41 1.74 0.85; O -0.57 -2.94 0.94; In -1.82 -1.69 1.96; In 0.92 3.11 0.04; O 2.92 0.32 -1.49; In 1.56 -0.35 -2.91; O -0.45 2.90 1.66; O -2.77 -2.01 -0.02", "H's_wavenumbers_cm⁻¹": [1429, 638, 490], "formation_energy_eV": {"r²SCAN": 2.46, "HSE06": 2.35, "DD-PBE0": 2.67, "HISS": 2.89, "HSE06, relaxed": 2.38}, "of_which_the_images'_correction_in_r²SCAN_eV": 0.09, "a_lower_form_one_hop_away": {"hop": "from H on metal to a hydroxyl", "barrier_in_r²SCAN_eV": 0.96, "formation_energy_eV": {"r²SCAN": 1.79, "HSE06": 1.54, "DD-PBE0": 1.87, "HISS": 2.22, "HSE06, relaxed": 1.59}}, "to_add_for_a_free_energy_eV": {"for its O, against 0.2 bar of O₂": {"100 °C": -0.37}, "for its H, against 0.05 bar of H₂": {"100 °C": 0.27, "250 °C": 0.38}, "note": "Those two gases can't be in equilibrium together. In H₂, water sets a far lower potential for O, which wasn't calculated."}}, {"charge": "0", "starting_structures": "3, of which 3 gave electrons to the conduction band", "no_form": "r²SCAN found none here, and the hybrids weren't tried."}, {"charge": "−1", "starting_structures": "63, of which 47 gave electrons to the conduction band and 3 trapped their charge elsewhere in the film", "hydrogen_is": "H on metal", "hydrogen": [{"nearest_O_Å": 2.655, "its_metals": "In at 1.82 Å (5 O), In at 2.21 Å (5 O)", "Bader_charge_e": -0.48}], "trapped_electrons": {"of_the_highest_filled_level": "In with 4 O has 21% (and gains 0.64 e), In with 5 O has 12% (and gains 0.43 e)", "closest_of_those_metals": "In–In at 2.95 Å, against 4.10 in the perfect film"}, "from_the_chosen_site_Å": 0.73, "film's_change": {"furthest_move": "In by 1.06 Å", "move_over_0.5_Å": "1 In", "bonds_broken": "1 In–O"}, "atoms_within_3.5_Å_xyz": "H 0.00 0.00 0.00; In 0.43 1.69 0.52; In 1.24 -1.49 1.06; O 2.12 0.53 1.51; O -1.20 2.10 -1.19; O 0.30 0.47 -2.65; O 2.48 -0.88 -0.91; In 1.06 -1.51 -2.26; Si -1.17 1.11 -2.52; O -0.86 1.69 2.31; In -2.56 -1.59 -0.78; O 2.13 2.26 -0.71; O -2.40 0.08 -2.15; O -3.23 -0.02 0.44; O -1.07 -2.35 -2.03; In -1.39 -2.36 2.08", "H's_wavenumbers_cm⁻¹": [1400, 818, 648], "trapped_electrons'_Kohn–Sham_level_eV": {"r²SCAN": 0.13, "HSE06": -0.33, "DD-PBE0": -0.99, "HISS": -0.81, "HSE06, relaxed": -0.58}, "formation_energy_eV": {"r²SCAN": 5.05, "HSE06": 4.51, "DD-PBE0": 4.22, "HISS": 4.31, "HSE06, relaxed": 4.46}, "of_which_the_images'_correction_in_r²SCAN_eV": 0.05, "to_add_for_a_free_energy_eV": {"for its O, against 0.2 bar of O₂": {"100 °C": -0.37}, "for its H, against 0.05 bar of H₂": {"100 °C": 0.29}, "note": "Those two gases can't be in equilibrium together. In H₂, water sets a far lower potential for O, which wasn't calculated."}}], "level_(+1/−1)_from_the_conduction_edge_eV": {"r²SCAN": 1.3, "HSE06": 1.08, "DD-PBE0": 0.78, "HISS": 0.71, "HSE06, relaxed": 1.04}, "that_level_with_the_lower_forms_one_hop_away_eV": {"r²SCAN": 1.63, "HSE06": 1.48, "DD-PBE0": 1.17, "HISS": 1.05, "HSE06, relaxed": 1.43}, "stable_charge_at_the_conduction_edge,_before_any_hop": {"r²SCAN": "+1", "HSE06": "+1", "DD-PBE0": "+1", "HISS": "+1", "HSE06, relaxed": "+1"}, "those_methods_agree_on_it": true, "notes": ["At charge −1, in r²SCAN, the highest filled level lies over the conduction edge or within 0.3 eV of it, so in a larger cell the band may take its electrons.", "At charge −1, a start whose charge was trapped further off, and so doesn't count as this defect's, lay 1.2 eV lower in the search."], "note_on_the_runs": "A run of rough relaxations has up to four, with the time of all and the steps of the longest.", "run_times": ["rough r²SCAN relaxations of a search, in our DFT code, 37 runs (152 atoms): 78 to 2,231 s each on 4 vCPUs (AMD EPYC, Intel Xeon).", "relaxations with a learned potential, and not DFT, 2 runs (152 atoms): 5 to 6 s each on one shared H100.", "r²SCAN relaxation and single point, in our DFT code, 3 runs (152 atoms): 133 to 397 s each on 8 vCPUs (AMD EPYC, Intel Xeon).", "single points in HSE06, DD-PBE0, HISS, with the search for lower states, in our DFT code, 3 runs (152 atoms): 40 to 48 s each on one H100.", "HSE06 relaxation and single point, in our DFT code, 3 runs (152 atoms): 23 to 28 s each on one H100.", "r²SCAN force constants by finite differences, in our DFT code, 3 runs (152 atoms): 175 to 395 s each on 8 vCPUs (AMD EPYC, Intel Xeon).", "the molecule O₂ in each method, in our DFT code (2 atoms): 72 s on one H200.", "the molecule H₂ in each method, in our DFT code (2 atoms): 55 s on one H200.", "single points in r²SCAN, HSE06, DD-PBE0, HISS, with the search for lower states, in our DFT code (152 atoms): 105 s on one H100.", "single points in HSE06, with the search for lower states, in our DFT code (152 atoms): 44 s on one H100."]}